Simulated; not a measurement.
{"formula": "Gd(OH)2Cl", "space_group": "Pnma", "property": "Mössbauer parameters", "of": {"nucleus": "155Gd"}, "method": {"name": "r²SCAN+rVV10", "program": "dft", "known_error": "In our tests its isomer shifts missed 17 measured ones by 0.02 mm/s on average, of a range of 0.7."}, "notes": ["The parameters are for atoms at rest. Velocities are for the γ ray of 86.5 keV. The coupling is eQVzz, for the ground level's tabulated quadrupole moment Q of +1270 mb (Stone, IAEA, INDC(NDS)-0833, 2021).", "The isomer shift is against a source in SmPd₃, from the density at the nucleus by a straight line that is fitted to the measured shifts of 17 sites. Thirteen of those sites are in closely related silicides, and none is in an oxide. In our tests on three metals, Vzz was 0.4 to 1.6 times the measured one.", "Spin–orbit coupling is left out, which can move the gradients at and beside Gd. In our tests it moved some heavy elements' by next to nothing, and Bi's in Bi₂Se₃ by over half.", "The gradients are those of the magnetic state, whose order, uneven filling of the orbitals or slight distortion can give a site a gradient or an asymmetry that the structure's symmetry forbids.", "The remaining notes are on the crystal's structure and ground state.", "The gap in r²SCAN+rVV10 is typically 20 to 30% too narrow, by our tests.", "r²SCAN+rVV10 can choose the wrong magnetic order, or give one to a crystal that really has none."], "caution": "The crystal's structure or ground state is in some doubt; see the notes after the results.", "structure": {"cell": {"a": 12.53, "b": 3.697, "c": 6.187}, "sites": [["Gd", "4c", 0.0604, 0.25, 0.2483], ["O", "4c", 0.045, 0.25, 0.6338], ["O", "4c", 0.418, 0.25, 0.4995], ["H", "4c", 0.1152, 0.25, 0.7], ["H", "4c", 0.3461, 0.25, 0.442], ["Cl", "4c", 0.2811, 0.25, 0.9095]], "relaxed_in": "r²SCAN+rVV10", "starting_structure": "a guess, made by putting other elements into another crystal's structure, and relaxing or resizing it with learned potentials"}, "values": {"sites": {"Gd": {"isomer_shift_mm_per_s": 0.56, "quadrupole_coupling_mm_per_s": 7.42, "Vzz_1e21_V_per_m2": 16.8, "asymmetry": 0.03, "Vzz_axis": "at 53° to its shortest bond (to O)"}}}, "ground_state": {"method": "r²SCAN+rVV10", "program": "dft", "energy_above_hull_meV_per_atom": 0, "magnetic_order": "ferrimagnetic", "kind_of_order_is_decided_in_this_method": false}, "notes_on_the_results": {"notes": ["No hyperfine field is given, since in our tests at Eu and Gd its contact part was 3 to 8 times the whole measured field.", "The remaining notes are on the crystal's structure and ground state.", "The crystal's strongest bonds, judged by their lengths, formed layers before its relaxation, and now form a three-dimensional network.", "The magnetic order is undecided, since the lowest states are too close to rank with confidence.", "The gap depends on the order: in r²SCAN+rVV10 and on the same k-points, another state, with opposed spins and no net moment, has a gap that is 0.07 eV wider."]}, "run_times": {"this_property": ["r²SCAN+rVV10 single point with electric field gradients (24 atoms, 144 k-points, spin-polarised): 65 s on 16 vCPUs (Intel Xeon)."]}}